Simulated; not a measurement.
{"material": "ErSi on CdTe(001)", "family": "semiconductors under one contact", "design": {"semiconductor": "CdTe", "face": "(001)", "contact": "ErSi"}, "name": "ErSi on CdTe(001)", "semiconductor": "CdTe", "semiconductor_face": "(001)", "contact": "ErSi", "contact_structure": "CrB type", "contact_space_group": "Cmcm", "spin": "none, so any magnetic order is left out", "terminating_element": null, "segregated_element": null, "method": "Periodic cells of alternating semiconductor and contact, each with two interfaces and its own orientation of the contact, which takes the strain. The learned potential PET-MAD chose each cell's endings and arrangement. Our DFT code then relaxed all but the semiconductor's middle in r²SCAN (PAW, 480 eV). A barrier joins r²SCAN's Fermi level to the bulk's HSE06 band edges through the electrostatic potential in that middle, with spin–orbit coupling in the valence edge. It and the interface energy are means of the cell's two interfaces. The interface energy is against the bulk semiconductor and the strained contact, whose strain energy is the learned potential's, at the chemical potentials given, which are in the middle of any range that is left free, and against the pure element for any added atoms. That with no reservoir has each cell at the potentials that favour it least, of those that the two crystals allow. A relaxation has settled once its forces are under 0.12 eV/Å and the next step promises under 0.03 eV, or once they are under 0.35 eV/Å and two steps have gained under 0.03 eV.", "check_against_measurements": {"summary": "The calculated electron barriers were compared with 84 published values, for cleanly laid metals and a few silicides on 16 semiconductors, and their difference between two semiconductors under one contact was 0.42 eV off (root mean square), or 0.38 eV without two partly finished cases. Diamond, SiC, GaN and ZnO were then set aside, as their barriers had been 0.6 to 1.2 eV off in separate checks of changing the contact, and on the other eleven it was 0.30 eV off, against 0.58 eV for predicting none, with barriers that were 0.16 eV too low on average, and nearly 0.4 eV on ZnS, ZnTe and CdTe. The difference between two contacts on one III–V crystal was worse than predicting none, and so was that between two nitrides or other such compounds on Si or Ge. On Ge, counting a later comparison, six of the seven contacts that were calculated under 0.35 eV measure 0.49 to 0.60. The ordered alloys, InAs, GaSb, AlSb, AlP, BP, BAs, BeTe, CdSe, the polar faces of CdS, compound contacts on any of these but Si and Ge, hole barriers, interface energies and the effect of changing the face are unchecked.", "properties": {"electron barrier": {"bar": "missed, with an error in a change of 0.42 eV, against a bar of 0.40 and 1.50 for predicting no change, once two partly finished cases are counted", "least_change_taken_as_resolved": "0.45 eV"}}, "failed": {"a barrier's change between two contacts on one III–V crystal": "an error in a change of 0.22 eV, against a bar of 0.40 and 0.17 for predicting no change", "a barrier's change between two nitrides or other such compounds on Si or Ge": "an error in a change of 0.36 eV, against a bar of 0.40 and 0.26 for predicting no change"}}, "known_limit": "Where our DFT code holds a lanthanide's 4f shell in the core, it uses pslibrary's PAW files with an added f projector. That projector was set by agreement with VASP, so a repeat in VASP isn't wholly independent.", "notes": ["with one cell, the barrier is that of the arrangement found, and another search could give a different one", "the 4f electrons of Er are held in the core, as for a trivalent atom", "every interface is clean and at 0 K; the search lets the outer 3 to 4 Å of each crystal mix, which for a reactive metal can take up most or all of the contact, as that may be only 11 Å thick", "the search is short and can miss the lowest arrangement, and the barriers have no image lowering or band bending", "the k-mesh is shifted to leave out the zone's centre, so states at a band's very edge aren't sampled; a negative barrier means that the Fermi level lies in the band, and its size is rough", "VASP supplied the band edges' small steps from the k-mesh to the true extrema, and the spin–orbit shift", "the learned potential was given Y in place of Er"], "caution": "Some of these results are doubtful; see the notes after them.", "electron_barrier_eV": 0.17, "hole_barrier_eV": 1.07, "hse06_band_gap_eV": 1.24, "interface_energy_J_per_m2": 0.03, "interface_energy_with_no_reservoir_J_per_m2": 0.99, "values_are": "means over the cells", "cells_without_a_result": 0, "barrier_standard_error_eV": 0.18, "barrier_standard_error_is": "from the difference between a cell's two interfaces", "chemical_potentials_against_the_elements_eV": {"Cd": -0.57, "Te": -0.57, "Er": -0.9, "Si": -0.9}, "cells": [{"contact_face": "(021)", "contact_strains_percent": [3.6, 1.9], "area_angstrom2": 86.1, "formula": "Cd28Er31Si24Te35", "electron_barrier_eV": 0.17, "hole_barrier_eV": 1.07, "interface_energy_J_per_m2": 0.03, "rough_electron_barriers_at_the_semiconductors_upper_and_lower_faces_from_the_field_in_its_middle_eV": [0.35, -0.01], "k_mesh": [4, 4, 1], "largest_force_eV_per_angstrom": 0.076, "relaxation_settled": true, "thickest_mixed_layer_angstrom": 0.1, "contact_atoms": 55, "contact_atoms_over_3.6_angstrom_from_the_semiconductors": 39, "structure_from_the_learned_potential": {"lattice_angstrom": [[9.278, 0.0, 0.0], [0.0, 9.278, 0.0], [-1.975, 1.031, 40.346]], "species": ["Er", "Er", "Er", "Er", "Er", "Er", "Si", "Si", "Si", "Si", "Si", "Si", "Er", "Er", "Er", "Er", "Er", "Er", "Te", "Te", "Te", "Te", "Er", "Te", "Cd", "Cd", "Cd", "Cd", "Te", "Te", "Te", "Te", "Cd", "Cd", "Cd", "Cd", "Te", "Te", "Te", "Te", "Cd", "Cd", "Cd", "Cd", "Te", "Te", "Te", "Te", "Cd", "Cd", "Cd", "Cd", "Te", "Te", "Te", "Te", "Cd", "Cd", "Cd", "Cd", "Te", "Te", "Te", "Te", "Cd", "Cd", "Cd", "Cd", "Te", "Te", "Te", "Te", "Cd", "Cd", "Cd", "Cd", "Te", "Te", "Te", "Te", "Te", "Te", "Er", "Er", "Er", "Er", "Er", "Er", "Si", "Si", "Si", "Si", "Si", "Si", "Er", "Er", "Er", "Er", "Er", "Er", "Si", "Si", "Si", "Si", "Si", "Si", "Er", "Er", "Er", "Er", "Er", "Er", "Si", "Si", "Si", "Si", "Si", "Si"], "cartesian_positions_angstrom": [[8.746, 6.484, -17.2], [5.672, 0.333, -17.092], [2.593, 3.406, -17.094], [6.234, 3.978, -16.92], [9.378, 0.876, -16.911], [3.144, 7.12, -16.912], [8.978, 3.621, -15.866], [5.894, 6.725, -15.865], [2.831, 0.589, -15.753], [7.632, 8.367, -15.222], [1.345, 5.344, -15.228], [4.584, 2.344, -14.855], [7.357, 1.73, -14.125], [4.002, 5.127, -14.142], [1.087, 8.035, -14.073], [7.844, 5.583, -13.933], [4.811, 8.619, -13.764], [1.594, 2.578, -13.733], [5.712, 6.062, -11.875], [8.284, 3.437, -11.897], [2.532, 0.326, -11.8], [6.654, 0.226, -11.435], [4.994, 2.744, -11.684], [2.426, 4.515, -11.436], [8.932, 7.299, -11.39], [4.373, 5.096, -9.447], [0.274, 4.191, -9.345], [4.454, 0.012, -9.645], [4.794, 2.537, -8.264], [9.188, 6.805, -8.434], [9.424, 1.714, -8.221], [4.515, 7.249, -7.819], [7.245, 2.329, -6.568], [7.091, 6.959, -6.516], [2.326, 2.333, -6.576], [1.991, 6.97, -6.487], [6.959, 4.639, -4.92], [6.959, 9.278, -4.92], [2.32, 4.639, -4.92], [2.32, 9.278, -4.92], [0.0, 0.0, -3.28], [0.0, 4.639, -3.28], [4.639, 0.0, -3.28], [4.639, 4.639, -3.28], [0.0, 2.32, -1.64], [0.0, 6.959, -1.64], [4.639, 2.32, -1.64], [4.639, 6.959, -1.64], [2.32, 6.959, 0.0], [2.32, 2.32, 0.0], [6.959, 6.959, 0.0], [6.959, 2.32, 0.0], [2.32, 9.278, 1.64], [2.32, 4.639, 1.64], [6.959, 9.278, 1.64], [6.959, 4.639, 1.64], [4.639, 4.639, 3.28], [4.639, 0.0, 3.28], [9.278, 4.639, 3.28], [9.278, 0.0, 3.28], [4.639, 6.959, 4.92], [4.639, 2.32, 4.92], [9.278, 6.959, 4.92], [9.278, 2.32, 4.92], [6.961, 2.346, 6.548], [6.974, 6.784, 6.521], [2.323, 2.358, 6.575], [2.313, 7.115, 6.547], [7.026, 9.179, 8.057], [2.157, 4.75, 8.133], [6.765, 4.58, 8.295], [2.576, 0.086, 8.329], [0.102, 8.807, 9.436], [4.41, 5.595, 9.706], [9.15, 4.648, 9.801], [4.966, 8.318, 9.91], [0.197, 6.967, 11.608], [6.306, 0.932, 11.818], [3.329, 3.882, 11.869], [8.737, 3.286, 12.334], [5.561, 6.366, 12.662], [2.403, 0.089, 12.75], [8.691, 0.304, 13.866], [5.732, 3.333, 13.867], [2.615, 6.374, 13.886], [8.207, 5.81, 14.033], [1.933, 2.776, 14.067], [5.088, 8.943, 14.116], [2.186, 9.144, 15.389], [5.328, 6.04, 15.429], [8.379, 2.952, 15.468], [7.083, 7.811, 15.897], [0.865, 4.717, 15.914], [3.966, 1.656, 15.926], [0.503, 7.431, 17.018], [3.597, 4.357, 17.044], [6.69, 1.25, 17.043], [4.18, 8.019, 17.249], [1.084, 1.843, 17.261], [7.285, 4.926, 17.267], [6.948, 7.693, 18.377], [0.768, 4.608, 18.398], [3.842, 1.509, 18.385], [8.643, 0.107, 18.997], [2.448, 6.301, 19.003], [5.546, 3.196, 19.01], [5.19, 5.936, 20.117], [8.298, 2.838, 20.135], [2.092, 9.046, 20.123], [2.688, 3.437, 20.345], [5.776, 0.336, 20.313], [8.87, 6.524, 20.317], [8.52, -0.011, 21.46], [2.32, 6.181, 21.475], [5.427, 3.064, 21.476], [0.962, 1.708, 22.118], [4.023, 7.885, 22.043], [7.137, 4.763, 22.05]]}, "structure_relaxed_in_r2scan": {"lattice_angstrom": [[9.278, 0.0, 0.0], [0.0, 9.278, 0.0], [-1.878, 1.108, 40.135]], "species": ["Er", "Er", "Er", "Er", "Er", "Er", "Si", "Si", "Si", "Si", "Si", "Si", "Er", "Er", "Er", "Er", "Er", "Er", "Te", "Te", "Te", "Te", "Er", "Te", "Cd", "Cd", "Cd", "Cd", "Te", "Te", "Te", "Te", "Cd", "Cd", "Cd", "Cd", "Te", "Te", "Te", "Te", "Cd", "Cd", "Cd", "Cd", "Te", "Te", "Te", "Te", "Cd", "Cd", "Cd", "Cd", "Te", "Te", "Te", "Te", "Cd", "Cd", "Cd", "Cd", "Te", "Te", "Te", "Te", "Cd", "Cd", "Cd", "Cd", "Te", "Te", "Te", "Te", "Cd", "Cd", "Cd", "Cd", "Te", "Te", "Te", "Te", "Te", "Te", "Er", "Er", "Er", "Er", "Er", "Er", "Si", "Si", "Si", "Si", "Si", "Si", "Er", "Er", "Er", "Er", "Er", "Er", "Si", "Si", "Si", "Si", "Si", "Si", "Er", "Er", "Er", "Er", "Er", "Er", "Si", "Si", "Si", "Si", "Si", "Si"], "cartesian_positions_angstrom": [[8.705, 6.454, -17.146], [5.641, 0.303, -17.028], [2.548, 3.391, -17.032], [6.224, 3.987, -16.834], [9.375, 0.886, -16.838], [3.141, 7.125, -16.845], [8.966, 3.626, -15.821], [5.876, 6.718, -15.804], [2.815, 0.575, -15.722], [7.621, 8.371, -15.173], [1.35, 5.368, -15.185], [4.6, 2.365, -14.862], [7.375, 1.706, -14.151], [3.95, 5.15, -14.12], [1.066, 8.052, -14.116], [7.866, 5.618, -13.947], [4.803, 8.634, -13.778], [1.607, 2.567, -13.775], [5.739, 6.068, -11.918], [8.335, 3.447, -11.984], [2.48, 0.281, -11.874], [6.62, 0.294, -11.465], [5.11, 2.839, -11.9], [2.503, 4.409, -11.422], [8.949, 7.268, -11.453], [4.493, 5.046, -9.472], [0.245, 4.205, -9.408], [4.38, 0.098, -9.728], [4.765, 2.518, -8.206], [9.203, 6.822, -8.452], [9.4, 1.747, -8.226], [4.526, 7.274, -7.907], [7.206, 2.322, -6.581], [7.081, 6.958, -6.551], [2.296, 2.337, -6.579], [2.036, 6.962, -6.523], [6.959, 4.639, -4.92], [6.959, 9.278, -4.92], [2.32, 4.639, -4.92], [2.32, 9.278, -4.92], [0.0, 0.0, -3.28], [0.0, 4.639, -3.28], [4.639, 0.0, -3.28], [4.639, 4.639, -3.28], [0.0, 2.32, -1.64], [0.0, 6.959, -1.64], [4.639, 2.32, -1.64], [4.639, 6.959, -1.64], [2.32, 6.959, 0.0], [2.32, 2.32, 0.0], [6.959, 6.959, 0.0], [6.959, 2.32, 0.0], [2.32, 9.278, 1.64], [2.32, 4.639, 1.64], [6.959, 9.278, 1.64], [6.959, 4.639, 1.64], [4.639, 4.639, 3.28], [4.639, 0.0, 3.28], [9.278, 4.639, 3.28], [9.278, 0.0, 3.28], [4.639, 6.959, 4.92], [4.639, 2.32, 4.92], [9.278, 6.959, 4.92], [9.278, 2.32, 4.92], [6.969, 2.312, 6.57], [6.973, 6.792, 6.564], [2.313, 2.324, 6.58], [2.305, 7.067, 6.587], [6.984, 9.175, 8.112], [2.085, 4.682, 8.158], [6.724, 4.546, 8.308], [2.54, 0.072, 8.324], [0.079, 8.79, 9.471], [4.322, 5.639, 9.712], [9.067, 4.659, 9.869], [4.903, 8.301, 10.024], [0.211, 6.918, 11.63], [6.344, 0.894, 11.916], [3.335, 3.926, 11.975], [8.707, 3.257, 12.526], [5.597, 6.332, 12.769], [2.404, 0.072, 12.76], [8.729, 0.295, 13.974], [5.735, 3.332, 13.911], [2.622, 6.396, 13.932], [8.216, 5.833, 14.087], [1.956, 2.718, 14.112], [5.062, 8.922, 14.153], [2.168, 9.099, 15.43], [5.315, 6.023, 15.472], [8.372, 2.926, 15.497], [7.095, 7.827, 15.901], [0.915, 4.741, 15.893], [3.996, 1.67, 15.896], [0.5, 7.432, 17.012], [3.618, 4.352, 17.044], [6.689, 1.244, 17.03], [4.21, 8.058, 17.248], [1.118, 1.857, 17.23], [7.324, 4.942, 17.248], [6.975, 7.71, 18.356], [0.798, 4.624, 18.348], [3.872, 1.528, 18.344], [8.671, 0.127, 18.933], [2.474, 6.31, 18.935], [5.573, 3.22, 18.942], [5.21, 5.95, 20.032], [8.328, 2.859, 20.065], [2.119, 9.062, 20.041], [2.742, 3.48, 20.233], [5.828, 0.389, 20.225], [8.926, 6.564, 20.218], [8.56, 0.017, 21.373], [2.363, 6.206, 21.382], [5.463, 3.101, 21.392], [1.036, 1.773, 21.967], [4.076, 7.931, 21.897], [7.191, 4.815, 21.899]]}}], "notes_on_the_results": {"notes": ["in cell 1 the two interfaces together are rich in the semiconductor's anions, as the search could choose among a face's endings and add atoms; a real contact with fewer to draw on could have another barrier", "at electron barriers under 0.12 eV the Fermi level is inside r²SCAN's own conduction band, whose electrons may hold the barrier up", "the search could add or remove atoms at the chemical potentials given, as if from a reservoir, and the interface energy includes what that gained; had the two crystals been their only source, with pure elements left over, the same cells would give 0.99 J/m², or less if those elements reacted in turn", "the calculated gap is 0.2 to 0.4 eV narrower than the measured one"]}, "run_times": ["structure search with the learned potential PET-MAD (118 atoms): 627 s on 16 vCPUs (AMD EPYC).", "r²SCAN relaxation in our DFT code (118 atoms): 208 s on 16 vCPUs (AMD EPYC).", "r²SCAN single point in our DFT code (118 atoms): 1,926 s on 16 vCPUs (Intel Xeon)."]}